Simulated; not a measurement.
{"formula": "LaYAgAu", "space_group": "Amm2", "property": "Mössbauer parameters", "of": {"nucleus": "197Au"}, "method": {"name": "r²SCAN", "program": "dft", "known_error": "Those of linear gold(I) were 11 to 38% too small, and those of square-planar gold(III) up to 1.9 mm/s off, most of all where the measured one is near zero."}, "notes": ["Spin–orbit coupling is left out, which can move the gradients at and beside Au. In our tests it moved some heavy elements' by next to nothing, and Bi's in Bi₂Se₃ by over half.", "The line was fitted to shifts from −1.47 to +2.45 mm/s, so one outside that range may be further off."], "structure": {"cell": {"a": 4.764, "b": 3.88, "c": 11.313}, "sites": [["La", "2a", 0, 0, 0], ["Y", "2b", 0.5, 0, 0.2756], ["Ag", "2b", 0.5, 0, 0.5587], ["Au", "2a", 0, 0, 0.7244]], "relaxed_in": "r²SCAN", "starting_structure": "a calculated one from the Alexandria database"}, "values": {"sites": {"Au": {"isomer_shift_mm_per_s": null, "quadrupole_splitting_mm_per_s": -2.01, "Vzz_1e21_V_per_m2": -18.5, "asymmetry": 0.39, "Vzz_axis": "along a"}}}, "ground_state": {"method": "r²SCAN", "program": "dft", "energy_above_hull_meV_per_atom": 31, "magnetic_order": "none"}, "notes_on_the_results": {"notes": ["The parameters are for atoms at rest. Velocities are for the γ ray of 77.3 keV. The splitting has the sign of eQVzz, for the ground level's tabulated quadrupole moment Q of +547 mb (Stone, IAEA, INDC(NDS)-0833, 2021).", "At Au the isomer shift comes out as +6.55 mm/s.", "By Löwdin's projections in the DFT code, Au's d orbitals hold 9.58 electrons, and dxy + dx²−y² − (dxz + dyz)/2 − dz² is 0.00, with z along the axis of Vzz. These counts move charge from anions to cations, so they compare only between sites with like neighbours, and to about 0.03 electron. A positive imbalance makes Vzz more positive, but uneven p orbitals, which aren't counted, often outweigh it.", "The isomer shift is against a source in Pt, from the density at the nucleus by a straight line that is fitted to the measured shifts of 12 sites. It misses those by nearly a fifth of their range, so the shift isn't given as a value."]}, "run_times": {"this_property": ["r²SCAN single point with electric field gradients (4 atoms, 9,600 k-points): 66 s on 16 vCPUs (Intel Xeon).", "r²SCAN single point with electric field gradients on a coarser k-mesh as a check (4 atoms, 3,600 k-points): 72 s on 4 vCPUs (Intel Xeon).", "r²SCAN single point (4 atoms, 1,920 k-points): 62 s on 4 vCPUs (AMD EPYC).", "Together these used 27 vCPU-minutes."]}}